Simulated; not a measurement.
{"formula": "MgSn2Sb2", "space_group": "Cmc2_1", "property": "orbital make-up of the electronic states", "method": {"name": "r²SCAN+rVV10, with Löwdin's projections of the states", "program": "our DFT code", "known_error": "In our tests on 61 crystals, our DFT code and VASP agreed within 0.05 eV on a centre and 1 point on a share nine times in ten, but another choice of orbitals often changes a share by 10 to 60% of itself, and typically moves a centre by 0.1 eV, or by 0.3 for an early metal's d and 0.7 for a metal's p."}, "notes": ["Our DFT code projects the states on free atoms' orbitals, made orthogonal by Löwdin's method, and our own script averages over energy, so counts and shares are approximate.", "A shell's centre is the mean energy of the middle 80% of its filled states, over all its element's atoms, and its marks are the means around their 10% and 90% points. Its count includes its share of the bonds, so a formally empty shell has one too.", "Energies are from the Fermi level, and states are counted down to −17 eV. A shell may have gaps between its marks, so its centre is a mean and needn't be a level. Weight in a distant band can pull a mark far out, and the centre too.", "Densities of states are of both spins, and are converged to about 5%, except beside narrow peaks and in dips. Those at the Fermi level are averaged over about 0.1 eV, so beside a steep edge they take in its tail.", "The rest of the states lies in shells that aren't named, such as most elements' outer s, or in no orbital, as between the atoms. Most metals' empty p shells aren't projected on, so their neighbours' counts and shares take in part of that weight.", "These states are calculated without spin–orbit coupling, which would split Sb 5p and Sn 5p."], "values": {"filled_shells": {"Sn 5s": {"electrons_per_atom": 1.8, "centre_eV": -6.65, "lower_mark_eV": -10.2, "upper_mark_eV": -1.5}, "Sn 5p": {"electrons_per_atom": 2.2, "centre_eV": -3.66, "lower_mark_eV": null, "upper_mark_eV": -1.0}, "Sb 5s": {"electrons_per_atom": 1.7, "centre_eV": -9.39, "lower_mark_eV": -11.0, "upper_mark_eV": -4.6}, "Sb 5p": {"electrons_per_atom": 3.7, "centre_eV": -2.93, "lower_mark_eV": -6.7, "upper_mark_eV": -1.0}}, "states_at_the_fermi_level_per_eV_per_atom": 0.21, "mean_states_per_eV_per_atom_in_ranges_from_the_fermi_level": {"−1.5 to 0 eV": 0.39, "−0.3 to 0 eV": 0.18, "0 to 0.3 eV": 0.24, "0 to 1.5 eV": 0.46}, "shares_at_the_fermi_level_percent": {"Sn 5p": 40, "Sb 5p": 33, "Sn 5s": 10, "Sb 5s": 7, "the rest": 9}, "states_at_the_fermi_level_per_eV_per_atom_of_its_element": {"Sn 5s": 0.055, "Sn 5p": 0.21, "Sb 5s": 0.039, "Sb 5p": 0.17}}, "structure": {"cell": {"a": 4.639, "b": 17.506, "c": 7.01}, "sites": [["Mg", "4a", 0, 0.0947, 0], ["Sn", "4a", 0, 0.3078, 0.1719], ["Sn", "4a", 0, 0.4712, 0.803], ["Sb", "4a", 0, 0.0714, 0.5908], ["Sb", "4a", 0, 0.3151, 0.6052]], "relaxed_in": "r²SCAN+rVV10", "starting_structure": "a calculated one from the Open Quantum Materials Database"}, "ground_state": {"method": "r²SCAN+rVV10", "program": "our DFT code", "energy_above_hull_meV_per_atom": 140, "magnetic_order": "none"}, "notes_on_the_results": {"notes": ["Part of Sn 5p lies far down, among the s bands, which pull its lower mark down to −9.5 eV, so that isn't given as a value.", "Within 1.5 eV of the Fermi level the density of states, per eV and atom and averaged over about 0.1 eV, is highest (0.71) at the lower end of that range. Within 1.5 eV of the Fermi level it is lowest (0.17) at −0.15 eV."]}, "run_times": {"this_property": ["Our DFT code, r²SCAN+rVV10 single point with density of states (10 atoms, 320 k-points, 2,250-point k-mesh for the density of states): 93 s on 16 vCPUs (AMD EPYC)."]}}